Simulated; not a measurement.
{"formula": "InGa7As8", "space_group": "F-43m", "property": "point defect", "of": {"defect": "Mg on Ga's site", "site": ["Ga", "4b", 0.5, 0.5, 0.5]}, "method": {"name": "r²SCAN supercell at one k-point, searched from several starting structures in PBEsol, corrected for its size, and set against HSE06's band edges", "program": "VASP 6.6.1, with our DFT code for the band edges and the permittivity, and pydefect 0.10.1 for the correction", "known_error": "Twenty-four acceptors' levels were 0.26 eV from measured ones on average, and mostly too deep; formation energies were 0.5 eV off for Schottky and Frenkel pairs, nearly all in halides, and a like calculation of neutral oxygen vacancies was 0.8 eV off."}, "notes": ["Charges from +1 to −1 were calculated, in a supercell of 64 atoms whose images lie 11.4 Å apart. There, at one mean-value k-point, away from Γ, VASP relaxed seven defect structures with PBEsol, and then, with r²SCAN, the best at each charge that the defect held. A relaxation stops, often at its first step in the second functional, once it is predicted to gain under 4 meV more in the first or 8 meV in the second, and that gain is counted. One that runs out of steps may have up to 50 meV left. The size correction (after Kumagai and Oba) uses a static permittivity of 14.1. Of two sites it is on the one that is lowest at a charge of −1, by 0.08 eV in PBEsol. Its other charges were started only there, and on another site its levels may differ.", "Only the nearest neighbours are listed, so longer bonds may be left out."], "structure": {"cell": {"a": 11.448}, "sites": [["In", "4a", 0, 0, 0], ["Ga", "4b", 0.5, 0.5, 0.5], ["Ga", "24g", 0.0001, 0.25, 0.25], ["As", "16e", 0.1298, 0.1298, 0.1298], ["As", "16e", 0.625, 0.625, 0.625]], "relaxed_in": "r²SCAN", "starting_structure": "an ordered model of a disordered alloy, made by putting other elements into a structure from the Materials Project or the Crystallography Open Database and relaxing it with the learned potential PET-OMat"}, "values": {"host_band_gap_eV": 1.05, "stable_charges": [0, -1], "transition_levels": [{"charges": "0/-1", "above_valence_band_eV": 0.03, "below_conduction_band_eV": 1.02, "kind": "shallow acceptor"}], "formation_energy_with_fermi_level_at_valence_band_top_eV": {"0": 0.83, "-1": 0.86}, "formation_energy_with_fermi_level_in_mid_gap_eV": 0.33, "growth_for_these_energies": {"favours_the_defect": "most", "chemical_potentials_from_elements_at_0_K_eV": {"Mg": -1.28, "Ga": -0.85}, "in_equilibrium_with": ["the phases into which the crystal would decompose, in its place", "solid InAs from the Materials Project", "solid Mg₃As₂ from the Materials Project", "solid MgAs₄ from the Materials Project"]}}, "ground_state": {"method": "r²SCAN", "program": "our DFT code", "energy_above_hull_meV_per_atom": 14, "magnetic_order": "none"}, "notes_on_the_results": {"notes": ["Aligned by the mean electrostatic potential, HSE06's valence-band top lies 0.16 eV below r²SCAN's, and its conduction-band bottom 0.23 eV above r²SCAN's, whose gap is 0.66 eV with the supercell's settings. Unless it is said below, a deep level stays put while those edges move, so its depth changes by that edge's shift.", "The level (0/−1) is shallow: no deeper state of its hole was found by a search that began in PBEsol, and a hydrogen-like model with a calculated band mass of 0.44 free-electron masses binds it by roughly 0.03 eV.", "At a charge of −1, it has 4 As at 2.55 Å, where Ga had 4 As at 2.48 Å.", "These energies put the crystal 14 meV per atom above its competing phases of other formulas, which is within the functional's error, so it is taken as level with them, which narrows the chemical potentials' range or fixes them.", "With the Fermi level less than 0.19 eV below the conduction-band bottom its energy is below zero, so it would form until it had pushed the Fermi level back.", "The remaining notes are on the crystal's structure and ground state.", "At its size, the gap in r²SCAN is typically 20 to 40% too narrow, by our tests, and can be under half the real one."]}, "run_times": {"this_property": ["Our DFT code, r²SCAN single point (16 atoms, 3×3×3 k-mesh): 6 s on 4 vCPUs (AMD EPYC).", "Our DFT code, HSE06 single point (16 atoms, 4×4×4 k-mesh): 68 s on 16 vCPUs (AMD EPYC).", "Our DFT code, r²SCAN single point with band energies (16 atoms, 4×4×4 k-mesh, bands at 4 k-points): 10 s on 4 vCPUs (AMD EPYC).", "Our DFT code, r²SCAN DFPT Γ-point phonons, permittivity and Born charges with their ground state (16 atoms, 5×5×5 k-mesh, 5×5×5 k-mesh for the density and further k-points of its own for the field's response): 1.9 min on 16 vCPUs (AMD EPYC).", "pydefect, finite-size charge corrections, 6 runs: 2 to 4 s each on 4 vCPUs, summing to 17 s.", "Its runs, timed or not, include those on the perfect crystal, and any on an element, but not those behind its hull of competing phases."]}}